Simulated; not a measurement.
{"formula": "CaIn2P2", "space_group": "P6_3/mmc", "property": "point defect", "of": {"defect": "Si on P's site"}, "method": {"name": "r²SCAN supercell at one k-point, searched from several starting structures in PBEsol, corrected for its size, and set against HSE06's band edges", "program": "VASP 6.6.1, with our DFT code for the band edges and the permittivity, and pydefect 0.10.1 for the correction", "known_error": "Twenty-four acceptors' levels were 0.26 eV from measured ones on average, and mostly too deep; formation energies were 0.5 eV off for Schottky and Frenkel pairs, nearly all in halides, and a like calculation of neutral oxygen vacancies was 0.8 eV off."}, "notes": ["Charges from +1 to −1 were calculated, in a supercell of 70 atoms whose images lie 10.7 Å apart. There, at one mean-value k-point, away from Γ, VASP relaxed eight defect structures with PBEsol, and then, with r²SCAN, the best at each charge that the defect held. A relaxation stops, often at its first step in the second functional, once it is predicted to gain under 4 meV more in the first or 8 meV in the second, and that gain is counted. One that runs out of steps may have up to 50 meV left. The size correction (after Kumagai and Oba) uses a static permittivity of 15.9 to 19.5 by axis.", "Only the nearest neighbours are listed, so longer bonds may be left out."], "caution": "Some of these results are doubtful; see the notes after them.", "structure": {"cell": {"a": 4.048, "c": 17.479}, "sites": [["Ca", "2a", 0, 0, 0], ["In", "4f", "1/3", "2/3", 0.1701], ["P", "4f", "1/3", "2/3", 0.6027]], "relaxed_in": "r²SCAN", "starting_structure": "a measured one from the Crystallography Open Database"}, "values": {"host_band_gap_eV": 1.12, "stable_charges": [0, -1], "transition_levels": [{"charges": "0/-1", "above_valence_band_eV": 0.01, "below_conduction_band_eV": 1.11, "kind": "shallow acceptor"}], "formation_energy_with_fermi_level_at_valence_band_top_eV": {"0": 0.85, "-1": 0.86}, "formation_energy_with_fermi_level_in_mid_gap_eV": 0.3, "growth_for_these_energies": {"favours_the_defect": "most", "chemical_potentials_from_elements_at_0_K_eV": {"Si": 0.0, "P": -1.06}, "in_equilibrium_with": ["elemental Si", "solid CaIn₂ from the Materials Project"]}}, "ground_state": {"method": "r²SCAN", "program": "our DFT code", "energy_above_hull_meV_per_atom": 0, "magnetic_order": "none"}, "notes_on_the_results": {"notes": ["Aligned by the mean electrostatic potential, HSE06's valence-band top lies 0.17 eV below r²SCAN's, and its conduction-band bottom 0.10 eV above r²SCAN's, whose gap is 0.84 eV with the supercell's settings. Unless it is said below, a deep level stays put while those edges move, so its depth changes by that edge's shift.", "The level (0/−1) is shallow: no deeper state of its hole was found by a search that began in PBEsol, and a hydrogen-like model with a calculated band mass of 0.22 free-electron masses binds it by roughly 0.01 eV.", "At a charge of −1, it has 3 In at 2.59 Å and 3 Ca at 2.94 Å, where P had 3 In at 2.62 Å and 3 Ca at 2.95 Å.", "With the Fermi level at the valence-band top, the formation energy is 1.85 eV at a charge of +1. By these runs that charge is never stable, and in a larger cell the defect may not keep it.", "With the Fermi level less than 0.26 eV below the conduction-band bottom its energy is below zero, so it would form until it had pushed the Fermi level back.", "The remaining notes are on the crystal's structure and ground state.", "At its size, the gap in r²SCAN is typically 20 to 40% too narrow, by our tests, and can be under half the real one."]}, "run_times": {"this_property": ["Our DFT code, r²SCAN single point (10 atoms, 72 k-points): 11 s on 4 vCPUs (Intel Xeon Platinum 8488C).", "Our DFT code, HSE06 single point with band energies (10 atoms, 98 k-points, bands at 3 k-points): 84 s on 16 vCPUs (AMD EPYC).", "Our DFT code, r²SCAN single point with band energies (10 atoms, 98 k-points, bands at 4 k-points): 9 s on 4 vCPUs (AMD EPYC).", "Our DFT code, r²SCAN DFPT Γ-point phonons, permittivity and Born charges with their ground state (10 atoms, 128 k-points, further k-points of its own for the field's response): 95 s on 16 vCPUs (Intel Xeon).", "pydefect, finite-size charge corrections, 8 runs: 2 to 3 s each on 4 vCPUs, summing to 19 s.", "Its runs, timed or not, include those on the perfect crystal, and any on an element, but not those behind its hull of competing phases."]}}